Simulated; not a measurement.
{"formula": "CsEr2Cu3Se5", "space_group": "Cmcm", "property": "lattice thermal conductivity", "of": {"temperature_K": 300}, "method": {"name": "harmonic phonons by finite displacements in r²SCAN", "program": "Our DFT code for the forces and phonopy 4.13 for the interpolation, with our own scripts for the force constants and sums", "known_error": "In our tests of r²SCAN, 11 of 136 crystals with a measured structure had an imaginary mode, and in 7 crystals whose lowest mode was at 20i to 73i cm⁻¹, VASP's lay within 9 cm⁻¹ of it."}, "notes": ["Wavevectors q are in the reciprocal axes of the conventional cell. After ≡ comes the shortest equivalent one.", "Our tests of these vibrations against measurement had no crystal with a partly filled 4f shell in the core.", "The remaining notes are on the crystal's structure and ground state.", "Er is calculated as trivalent, with its 4f electrons held in the core, so their moment and levels are left out. Its PAW file is pslibrary's, regenerated with an added f projector that was set by agreement with VASP.", "r²SCAN puts Cu's and Ag's filled d levels too high, so such a compound's gap is typically 0.6 to 1.1 eV too narrow, and can close."], "caution": "Some of these results are doubtful; see the notes after them.", "values": {"conductivity_W_per_m_K": null}, "structure": {"cell": {"a": 4.09, "b": 14.577, "c": 17.254}, "sites": [["Cs", "4c", 0, 0.0609, 0.25], ["Er", "8f", 0, 0.1932, 0.5919], ["Cu", "4c", 0, 0.344, 0.25], ["Cu", "8f", 0, 0.4184, 0.5316], ["Se", "4c", 0, 0.7628, 0.25], ["Se", "8f", 0, 0.1683, 0.0689], ["Se", "8f", 0, 0.4372, 0.1121]], "relaxed_in": "r²SCAN", "starting_structure": "a measured one from the Crystallography Open Database"}, "ground_state": {"method": "r²SCAN", "program": "our DFT code", "energy_above_hull_meV_per_atom": 6, "magnetic_order_without_4f_moments": "none"}, "notes_on_the_results": {"notes": ["No conductivity was calculated, since the Boltzmann equation needs every phonon to be real.", "There are imaginary modes at 6 of the 6 wavevectors that were calculated. The lowest calculated mode is 44i cm⁻¹ at the zone-boundary point q = (1, 0, 0) ≡ (0, 1, 0). It has 95% of its kinetic energy on Cu, and moves the atoms mostly along c. Cu moves furthest. So the crystal would distort at 0 K, unless zero-point motion prevents it. Heat can make such a structure stable, which harmonic phonons can't show."]}, "run_times": {"this_property": ["Our DFT code, r²SCAN single point, 95 runs: from 32 s (22 atoms, 64 k-points) to 6.0 min (44 atoms, 32 k-points) on 16 vCPUs, summing to 4.1 h.", "Our DFT code, r²SCAN DFPT permittivity and Born charges with their ground state (22 atoms, 40 k-points, 576-point k-mesh for the field's response in a reduced basis): 24 min on 32 vCPUs (Intel Xeon).", "phonopy, phonon spectrum and thermal properties from given force constants (22 atoms): 4 s on 4 vCPUs (AMD EPYC).", "phonopy, phonon density of states from given force constants (22 atoms): 2 s on 4 vCPUs (AMD EPYC).", "Together these used 78 vCPU-hours."]}}